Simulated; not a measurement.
{"formula": "C14H12BBrF4O2", "space_group": "P-1", "property": "orbital make-up of the electronic states", "method": {"name": "r²SCAN+rVV10, with Löwdin's projections of the states", "program": "our DFT code", "known_error": "In our tests on 61 crystals, our DFT code and VASP agreed within 0.05 eV on a centre and 1 point on a share nine times in ten, but another choice of orbitals often changes a share by 10 to 60% of itself, and typically moves a centre by 0.1 eV, or by 0.3 for an early metal's d and 0.7 for a metal's p."}, "notes": ["Our DFT code projects the states on free atoms' orbitals, made orthogonal by Löwdin's method, and our own script averages over energy, so counts and shares are approximate.", "A shell's centre is the mean energy of the middle 80% of its filled states, over all its element's atoms, and its marks are the means around their 10% and 90% points. Its count includes its share of the bonds, so a formally empty shell has one too.", "What a shell has below the lowest energy that is counted, as in the 2s bands of N, O and F, is left out, so its count can be short.", "Energies are from the valence-band top, and states are counted down to −12 eV. A shell may have gaps between its marks, so its centre is a mean and needn't be a level. Weight in a distant band can pull a mark far out, and the centre too.", "The shares of the highest filled and the lowest empty state are means over any states that are degenerate with them. Those within 0.3 eV can differ, since a flatter band nearby can outweigh that state.", "The rest of the states lies in shells that aren't named, such as most elements' outer s, or in no orbital, as between the atoms.", "These states are calculated without spin–orbit coupling, which would split Br 4p.", "The remaining notes are on the crystal's structure and ground state.", "In a crystal of molecules, the gap in r²SCAN+rVV10 was typically 35 to 45% narrower than by G₀W₀ in our tests."], "structure": {"cell": {"a": 7.96, "b": 9.83, "c": 10.016, "alpha": 88.87, "beta": 72.57, "gamma": 67.4}, "sites": [["C", "2i", 0.032, 0.3326, 0.1408], ["C", "2i", 0.053, 0.4584, 0.69], ["C", "2i", 0.0762, 0.5821, 0.7319], ["C", "2i", 0.0919, 0.5775, 0.2186], ["C", "2i", 0.1758, 0.9304, 0.7264], ["C", "2i", 0.1735, 0.3717, 0.0512], ["C", "2i", 0.183, 0.0253, 0.8242], ["C", "2i", 0.1705, 0.3733, 0.5508], ["C", "2i", 0.2043, 0.4926, 0.0908], ["C", "2i", 0.2735, 0.7801, 0.7287], ["C", "2i", 0.2798, 0.9683, 0.9206], ["C", "2i", 0.2724, 0.1504, 0.4083], ["C", "2i", 0.3755, 0.7189, 0.8203], ["C", "2i", 0.3744, 0.8162, 0.9195], ["H", "2i", 0.0082, 0.2381, 0.1108], ["H", "2i", 0.0965, 0.9732, 0.6534], ["H", "2i", 0.1179, 0.6696, 0.252], ["H", "2i", 0.1117, 0.1439, 0.8238], ["H", "2i", 0.2609, 0.3061, 0.9507], ["H", "2i", 0.21, 0.0704, 0.4053], ["H", "2i", 0.2699, 0.2151, 0.319], ["H", "2i", 0.2859, 0.0415, 0.9967], ["H", "2i", 0.3176, 0.5199, 0.0215], ["H", "2i", 0.4193, 0.095, 0.4103], ["H", "2i", 0.4478, 0.774, 0.9959], ["H", "2i", 0.4528, 0.6001, 0.8134], ["B", "2i", 0.4013, 0.7828, 0.2862], ["O", "2i", 0.1562, 0.2451, 0.5386], ["O", "2i", 0.266, 0.4207, 0.458], ["Br", "2i", 0.2652, 0.642, 0.5994], ["F", "2i", 0.2006, 0.8395, 0.341], ["F", "2i", 0.4692, 0.6421, 0.2117], ["F", "2i", 0.4585, 0.878, 0.1959], ["F", "2i", 0.4785, 0.7683, 0.3977]], "relaxed_in": "r²SCAN+rVV10", "starting_structure": "a measured one from the Crystallography Open Database"}, "values": {"filled_shells": {"C 2p": {"electrons_per_atom": 2.8, "centre_eV": -4.07, "lower_mark_eV": -8.6, "upper_mark_eV": -0.4}, "H 1s": {"electrons_per_atom": 0.7, "centre_eV": -4.81, "lower_mark_eV": -8.9, "upper_mark_eV": -2.2}, "B 2p": {"electrons_per_atom": 0.8, "centre_eV": -5.53, "lower_mark_eV": -5.9, "upper_mark_eV": -4.6}, "O 2p": {"electrons_per_atom": 4.3, "centre_eV": -3.25, "lower_mark_eV": -6.8, "upper_mark_eV": -0.6}, "Br 4p": {"electrons_per_atom": 4.3, "centre_eV": -3.8, "lower_mark_eV": -7.3, "upper_mark_eV": -1.3}, "F 2p": {"electrons_per_atom": 5.6, "centre_eV": -3.27, "lower_mark_eV": -6.1, "upper_mark_eV": -1.7}}, "shares_within_0.3_eV_of_the_valence_band_top_percent": {"C 2p": 87, "O 2p": 6, "Br 4p": 4, "F 2p": 1, "the rest": 1}, "shares_within_0.3_eV_of_the_conduction_band_bottom_percent": {"C 2p": 78, "O 2p": 15, "Br 4p": 1, "H 1s": 1, "the rest": 4}, "shares_of_the_highest_filled_state_percent": {"C 2p": 85, "O 2p": 8, "Br 4p": 4, "F 2p": 1, "the rest": 1}, "shares_of_the_lowest_empty_state_percent": {"C 2p": 81, "O 2p": 13, "Br 4p": 1, "H 1s": 1, "the rest": 5}}, "ground_state": {"method": "r²SCAN+rVV10", "program": "our DFT code", "energy_above_hull_meV_per_atom": 224, "magnetic_order": "none"}, "notes_on_the_results": {"notes": ["The remaining notes are on the crystal's structure and ground state.", "Its volume ends 6% smaller than in the measured structure from which it began. The calculation leaves out thermal and zero-point expansion."]}, "run_times": {"this_property": ["Our DFT code, r²SCAN+rVV10 single point with density of states (68 atoms, 36 k-points, 288-point k-mesh for the density of states): 5.8 min on 16 vCPUs (Intel Xeon)."]}}